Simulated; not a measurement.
{"formula": "Ni2InSbO6", "space_group": "R3", "property": "surface energy and band edges", "of": {"face": "(1 0 -1 4)", "terminations": ["O, with O at 0.73 Å and O at 0.82 Å beneath it as cut", "O, with 2 O at 0.77 Å beneath it as cut"]}, "method": {"name": "r²SCAN+U (U = 2.4 eV on Ni) on a slab", "program": "dft"}, "notes": ["The cut parts a slightly buckled plane of atoms, and a face that ends in the whole plane can have very different values.", "The cut breaks 10.0 Ni–O (2.06 to 2.14 Å), 7.5 In–O (2.10 to 2.26 Å) and 2.5 Sb–O (2.03 Å) bonds per nm², for the two new faces together.", "The slab's two sides differ, so its energy and stress are their means, and any pair of numbers is in the order of the terminations.", "With a U, the d or f electrons at a face may have several states, and no other was sought.", "The slab is bare and stoichiometric. A learned potential (PET-OMat) chose its cut.", "The values leave out spin–orbit coupling.", "The remaining notes are on the crystal's structure and ground state.", "In our tests on oxides of divalent Mn or Ni, the gap in r²SCAN with a U was mostly too narrow, by up to 1.8 eV.", "r²SCAN+U can choose the wrong magnetic order, or give one to a crystal that really has none."], "caution": "Some of these results are doubtful; see the notes after them.", "structure": {"cell": {"a": 5.228, "c": 14.066}, "sites": [["Ni", "3a", 0, 0, 0], ["Ni", "3a", 0, 0, 0.4946], ["In", "3a", 0, 0, 0.2064], ["Sb", "3a", 0, 0, 0.6972], ["O", "9b", 0.0137, 0.7162, 0.6015], ["O", "9b", 0.0254, 0.3469, 0.7625]], "relaxed_in": "r²SCAN+U (U = 2.4 eV on Ni)", "starting_structure": "a calculated one from the Materials Project", "slab": {"atoms": 60, "thickness_A": 16.7, "surface_cell": {"a": 5.23, "b": 7.64, "gamma": 90.0}}}, "values": {"mean_surface_energy_J_per_m2": null, "ionisation_energy_eV": null, "electron_affinity_eV": null}, "ground_state": {"method": "r²SCAN+U", "program": "dft", "energy_above_hull_meV_per_atom": 3, "magnetic_order": "ferrimagnetic"}, "notes_on_the_results": {"notes": ["As cut, the slab has an electric field inside, from a polar cut or from charge that passes between its sides, and it wasn't relaxed. Another termination of this face needn't have one. Such a field tilts a slab's levels, and makes its energy depend on its thickness. So its figures are unreliable, and none is given as a value.", "The remaining notes are on the crystal's structure and ground state.", "Its opposed Ni moments are equal, as in an antiferromagnet, and it counts as ferrimagnetic only because no symmetry relates their sites."], "on_the_method": {"known_error": "None applies, since it gives no value."}}, "run_times": {"this_property": ["The learned potential PET-OMat, first guess at the structure, which DFT may not use (10 atoms): 8 s on 4 vCPUs (Intel Xeon).", "The learned potential PET-OMat, screening and relaxations of candidate slabs, 6 runs (at most 96 atoms): from 41 s (1 face) to 3.6 min (14 faces) on 16 vCPUs (AMD EPYC), summing to 11 min.", "r²SCAN+U single point, 26 runs (spin-polarised): from 18 s (10 atoms, 312 k-points) to 27 min (90 atoms, 55 k-points, cell with vacuum) on 16 vCPUs (AMD EPYC), summing to 2.2 h.", "r²SCAN+U single point, 6 runs (10 atoms, spin-polarised): from 27 s (112 k-points) to 33 s (132 k-points) on 4 vCPUs (AMD EPYC), summing to 3.0 min.", "r²SCAN+U relaxation in a fixed cell, 2 runs (spin-polarised, cell with vacuum): 63 s (40 atoms, 9 k-points, 6 steps) and 2.1 min (60 atoms, 12 k-points, 5 steps) on 16 vCPUs (AMD EPYC).", "r²SCAN+U single point with band energies (60 atoms, 24 k-points, bands at 29 k-points, spin-polarised, cell with vacuum): 4.5 min on 16 vCPUs (AMD EPYC).", "r²SCAN+U single point with band energies (10 atoms, 4×4×4 k-mesh, bands at 1 k-point, spin-polarised): 10 s on 4 vCPUs (AMD EPYC).", "HSE06 single point with band energies (10 atoms, 4×4×4 k-mesh, bands at 2 k-points, spin-polarised): 43 s on 16 vCPUs (Intel Xeon).", "HSE06 single point (40 atoms, 9 k-points, spin-polarised, cell with vacuum): 2.8 min on 16 vCPUs (AMD EPYC).", "Together these used 41 vCPU-hours.", "These runs were for 7 cuts of its faces together."]}}